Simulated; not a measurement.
{"formula": "LaCoTeO6", "space_group": "P312", "property": "lattice thermal conductivity", "of": {"temperature_K": 300}, "method": {"name": "the phonons' Boltzmann equation with three-phonon, four-phonon and isotope scattering, and wave-like tunnelling between branches, on forces from r²SCAN+U", "program": "The DFT code, phono3py 4.13 and FourPhonon 1.3, with our own scripts for the force constants", "known_error": "In our test of r²SCAN near 300 K on 44 crystals that are bonded in three dimensions, it lay typically 13% above single crystals' measured values and 50% above polycrystals', and one in ten was off by a factor of 2."}, "notes": ["The crystal is taken as perfectly ordered, and any mixing of its elements on one kind of site, as in a solid solution, would usually lower the conductivity, and greatly if their masses differ widely.", "The conductivity is a mean over directions, for the perfect lattice as it is at 0 K, whether or not that survives to this temperature.", "The force constants were fitted to the forces in 158 randomly displaced supercells, with Born charges found by perturbation theory with r²SCAN+U.", "The strongest bonds set the cubic forces' share, which says little of a loosely held atom.", "The carriers' medians are weighted by the heat that each mode carries, and that of the free path needn't be the product of the other two. These medians follow whichever modes still carry the heat, so more scattering can raise them.", "Branches are counted from the lowest at each wavevector.", "The phonons' mesh has 1,089 wavevectors, and a listed mode's share of the heat is that of all its equivalent wavevectors together. The modes nearest Γ also stand for the longer waves that the mesh misses, so their shares, and those of the lowest frequencies, depend on the mesh.", "Tunnelling between branches is in the conductivity, and is left out of the shares of the heat and of the medians.", "The grains' walls are taken to scatter every phonon. The values by axis within one grain include tunnelling.", "Wavevectors q are in the reciprocal axes of the conventional cell.", "The values leave out spin–orbit coupling.", "The remaining notes are on the crystal's structure and ground state.", "In a compound of low-spin Fe, Co or Ni without moments, the gap in r²SCAN+U can be too wide as well as too narrow."], "values": {"conductivity_W_per_m_K": 9.5, "conductivity_by_axis_W_per_m_K": {"a": 10, "b": 10, "c": 8.2}, "isotopically_pure_conductivity_W_per_m_K": 9.6, "conductivity_in_100_nm_grains_W_per_m_K": 6.5, "conductivity_by_axis_within_one_100_nm_grain_W_per_m_K": {"a": 7.0, "b": 7.0, "c": 5.5}, "frequency_below_which_heat_is_carried_in_100_nm_grains_cm-1": {"50%": 88, "90%": 306}, "percent_of_heat_by_the_lowest_three_branches_in_100_nm_grains": 65, "lattice_thermal_diffusivity_mm2_per_s": 4.1, "isochoric_heat_capacity_MJ_per_m3_K": 2.33, "heat_carriers": {"median_free_path_nm": 29, "median_speed_km_per_s": 2.9, "median_lifetime_ps": 10, "percent_of_heat_capacity_that_carries_half_the_heat": 2.0}, "frequency_below_which_heat_is_carried_cm-1": {"50%": 78, "90%": 247}, "percent_of_heat_by_frequency_cm-1": {"0 to 50": 26, "50 to 100": 43, "100 to 150": 12, "150 to 200": 6, "200 to 250": 3, "250 to 300": 2, "300 to 350": 5, "over 350": 3}, "percent_of_heat_by_branch": {"1": 20, "2": 25, "3": 29, "4": 3, "5": 3, "6": 5, "7 to 27": 15}, "modes_that_carry_the_most_heat": [{"branch": 3, "at": "q = (1/11, 0, 0)", "equivalent_wavevectors": 6, "frequency_cm-1": 46, "speed_km_per_s": 6.5, "lifetime_ps": 56, "percent_of_heat": 8.5}, {"branch": 3, "at": "q = (1/11, 0, 1/9)", "equivalent_wavevectors": 12, "frequency_cm-1": 60, "speed_km_per_s": 5.9, "lifetime_ps": 17, "percent_of_heat": 3.9}, {"branch": 2, "at": "q = (1/11, 0, 1/9)", "equivalent_wavevectors": 12, "frequency_cm-1": 33, "speed_km_per_s": 3.7, "lifetime_ps": 41, "percent_of_heat": 3.6}, {"branch": 3, "at": "q = (0, 0, 1/9)", "equivalent_wavevectors": 2, "frequency_cm-1": 41, "speed_km_per_s": 5.7, "lifetime_ps": 57, "percent_of_heat": 2.5}, {"branch": 1, "at": "q = (1/11, 0, 1/9)", "equivalent_wavevectors": 12, "frequency_cm-1": 30, "speed_km_per_s": 3.5, "lifetime_ps": 29, "percent_of_heat": 2.2}, {"branch": 3, "at": "q = (1/11, 1/11, 0)", "equivalent_wavevectors": 6, "frequency_cm-1": 78, "speed_km_per_s": 6.0, "lifetime_ps": 20, "percent_of_heat": 2.0}, {"branch": 2, "at": "q = (1/11, 0, 0)", "equivalent_wavevectors": 6, "frequency_cm-1": 27, "speed_km_per_s": 3.9, "lifetime_ps": 33, "percent_of_heat": 1.8}, {"branch": 3, "at": "q = (2/11, 0, 0)", "equivalent_wavevectors": 6, "frequency_cm-1": 88, "speed_km_per_s": 5.4, "lifetime_ps": 18, "percent_of_heat": 1.4}], "heat_capacity_weighted_anharmonic_linewidth_percent_of_frequency": 0.83, "cubic_forces_at_classical_thermal_displacements_percent_of_harmonic": 13, "four_phonon_percent_of_heat_carrying_phonons_scattering": 4, "tunnelling_percent_of_conductivity": 2}, "structure": {"cell": {"a": 5.055, "c": 5.265}, "sites": [["La", "1a", 0, 0, 0], ["Co", "1d", "1/3", "2/3", 0.5], ["Te", "1f", "2/3", "1/3", 0.5], ["O", "6l", 0.0017, 0.3734, 0.7042]], "relaxed_in": "r²SCAN+U (U = 2.3 eV on Co)", "starting_structure": "a calculated one from the Alexandria database"}, "ground_state": {"method": "r²SCAN+U", "program": "dft", "energy_above_hull_meV_per_atom": 0, "magnetic_order": "none"}, "notes_on_the_results": {"notes": ["The conductivity would be 4% higher without four-phonon scattering, and 1% higher in the relaxation-time approximation.", "Our own correction for the longest sound waves, which phono3py's mesh samples poorly, gives 10% of the conductivity.", "By the fitted force constants, the lowest optical mode at Γ is 119 cm⁻¹, moving the atoms mostly perpendicular to c, with 66% of its kinetic energy on La, 14% on O and 14% on Te; and the lowest mode of the waves that double the cell, at L, is 44 cm⁻¹, moving the atoms mostly perpendicular to c, with 53% of its kinetic energy on La, 20% on Te and 19% on O. A mode can be low because its atoms are heavy, so these shares needn't show which atom is held most loosely.", "A separate calculation of its harmonic spectrum, by frozen waves, found no imaginary mode at its own wavevectors."]}, "run_times": {"this_property": ["Drawing of randomly displaced supercells: 2 s on 4 vCPUs (AMD EPYC).", "r²SCAN+U single point, 160 runs: from 7 s (27 atoms, 12 k-points) to 29 s (36 atoms, 12 k-points) on 4 vCPUs (AMD EPYC), summing to 48 min.", "r²SCAN+U single point, 2 runs (45 atoms, 12 k-points): 10 to 13 s each on 16 vCPUs (AMD EPYC).", "r²SCAN+U DFPT permittivity and Born charges with their ground state (9 atoms, 96 k-points, further k-points of its own for the field's response): 29 s on 4 vCPUs (AMD EPYC).", "phono3py and FourPhonon, phonon Boltzmann transport with three-phonon scattering and randomly sampled four-phonon processes, after a fit of force constants to given forces (9 atoms, 1,089 three-phonon q-points): 4.3 min on 16 vCPUs (AMD EPYC).", "Together these used 4.5 vCPU-hours."]}}